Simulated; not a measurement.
{"formula": "KZnAs", "space_group": "P-6m2", "property": "dielectric response", "method": {"name": "r²SCAN perturbation theory for the field, and r²SCAN+rVV10 finite displacements for the vibrations, at 0 K", "program": "dft", "known_error": "In our tests against measurements, in r²SCAN, electronic permittivities of main-group and closed-shell compounds were typically 4% too high (65 crystals), and static ones under 20 were 4% off (85, mostly measured at room temperature)."}, "notes": ["In our tests on crystals that have gaps under 1.5 eV and no Pb or Bi, the electronic permittivity was up to 40% off.", "The indices and the reflectance, at normal incidence, hold well below the gap and above the vibrations, and the polarisability is by Clausius and Mossotti's relation. A single permittivity is a mean over directions, and the single index and the reflectance follow from the mean electronic permittivity. The principal indices are listed lowest first, and the birefringence is their spread.", "Tensors have x along a and y in the plane of a and b, and a Born tensor is that of the atom at its site's listed position, with a row for each direction of the field.", "The listed frequencies are harmonic, at Γ and transverse, with each degenerate set given once. Stability away from Γ wasn't calculated.", "The static permittivity is for a cell that keeps its shape, so it leaves out any part from a piezoelectric strain.", "The remaining notes are on the crystal's structure and ground state.", "A real form can lie above another if it is made at high pressure or temperature. DFT can also misrank two forms, as r²SCAN puts rutile above anatase, and hcp Co above bcc."], "caution": "Some of these results are doubtful; see the notes after them.", "values": {"static_permittivity": 11.5, "electronic_permittivity": 8.24, "ionic_permittivity": 3.3, "refractive_index": 2.87, "principal_refractive_indices": [2.015, 3.215, 3.215], "birefringence": 1.2, "reflectance_below_the_gap": 0.234, "electronic_polarisability_Å3_per_formula_unit": 13.1, "static_permittivity_tensor": [[14.1, 0, 0], [0, 14.1, 0], [0, 0, 6.43]], "electronic_permittivity_tensor": [[10.3, 0, 0], [0, 10.3, 0], [0, 0, 4.06]], "born_charges_e": [{"site": "K", "mean": 1.07, "tensor": [[0.92, 0, 0], [0, 0.92, 0], [0, 0, 1.35]]}, {"site": "Zn", "mean": 1.47, "tensor": [[2.3, 0, 0], [0, 2.3, 0], [0, 0, -0.19]]}, {"site": "As", "mean": -2.54, "tensor": [[-3.22, 0, 0], [0, -3.22, 0], [0, 0, -1.17]]}], "infrared_active_frequencies_cm-1": [101, 104, 143, 248], "permittivity_that_each_adds": [1.02, 0.23, 0.56, 1.5], "other_optical_frequencies_cm-1": [], "highest_polar_longitudinal_frequency_cm-1": 274}, "structure": {"cell": {"a": 4.185, "c": 5.116}, "sites": [["K", "1a", 0, 0, 0], ["Zn", "1d", "1/3", "2/3", 0.5], ["As", "1f", "2/3", "1/3", 0.5]], "relaxed_in": "r²SCAN+rVV10", "starting_structure": "a calculated one from the Materials Project"}, "ground_state": {"method": "r²SCAN+rVV10", "program": "dft", "energy_above_hull_meV_per_atom": 10, "magnetic_order": "none"}, "notes_on_the_results": {"notes": ["The least direct gap is only 0.86 eV in r²SCAN+rVV10, whose gaps are usually too narrow, so the electronic permittivity and the figures that grow with it may be too large. In our tests r²SCAN's ε∞ was 7% above measurement in GaAs, but 29% in Cu₂O, whose band edge has d states.", "Of the 3.30 that the ions add to the mean permittivity, 1.50 comes from the vibration at 248 cm⁻¹ (kinetic energy 52% Zn and 48% As), 1.02 from that at 101 cm⁻¹ (78% K, 11% Zn and 11% As) and 0.56 from that at 143 cm⁻¹ (77% K and 17% Zn). The polar vibrations' mean frequency, weighted by what each adds and taken over inverse squares, is 138 cm⁻¹.", "The lowest optical vibration's kinetic energy is 78% K, 11% Zn and 11% As, and the highest one's 52% Zn and 48% As.", "The remaining notes are on the crystal's structure and ground state.", "The crystal lies 10 meV per atom above another structure of this formula, a measured one (COD 7221178) in space group P6_3/mmc.", "At its size, the gap in r²SCAN+rVV10 is typically 20 to 40% too narrow, by our tests, and can be under half the real one."]}, "run_times": {"this_property": ["r²SCAN+rVV10 finite-difference Γ-point phonons with their ground state (3 atoms, 384 k-points): 58 s on 4 vCPUs (Intel Xeon).", "r²SCAN DFPT permittivity and Born charges with their ground state (3 atoms, 384 k-points, 800-point k-mesh for the density and further k-points of its own for the field's response): 52 s on 4 vCPUs (AMD EPYC).", "Together these used 7.3 vCPU-minutes."]}}